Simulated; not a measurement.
{"material": "amorphous Ti₇₉Zn₂₁ oxide", "family": "optical oxide films and glasses", "design": {"base": "Ti", "second": "Zn", "second_percent": 21, "third": null, "third_percent": 0, "fourth": null, "fourth_percent": 0}, "nominal_atomic_percent": {"O": 64.16, "Ti": 28.32, "Zn": 7.53}, "method": "One cell of this glass, which learned potentials quenched from the melt and DFT then relaxed. One cell's values scatter about the glass's. Springs kept the hot anions from pairing. So fast a quench leaves more disorder than a real glass has, and the composition may really crystallise or unmix. VASP then calculated the cells in r²SCAN+rVV10 at one k-point, without spin. A cell counts as relaxed if no force is over 0.15 eV/Å. A learned potential proposes how the ions follow a strain or a field, and directions in which it slides are pinned. That can leave one cell's modulus a fifth too high. The moduli are Voigt's averages, an upper bound. Neighbours are counted within 1.32 times the cation's usual distance to its three nearest anions, and their means are over the cations. The mean bond length averages each kind of bond's median. The formation energy is from the elements' crystals and molecules, whose runs had their own cutoff and k-meshes, with no correction. The electrons' responses are plain r²SCAN's. The spectrum is of independent electrons on a finer mesh, with the empty bands raised by HSE06's shift. Tauc's line is fitted where α is 30,000 to 200,000 per cm, and no gap is given where it ends well below the cells' lowest transitions. The index is at 633 nm, from ε∞ in a finite field, with that spectrum's dispersion.", "check_against_measurements": {"summary": "Against measurements on dense films and bulk glasses of oxides and oxynitrides, this method's mean error, and its root-mean-square error in a change, were: density 1% low and 5% (45 cases); Young's modulus 18% low and 21% (29 cases); index 1% high and 3% (34 cases); dielectric constant κ 3% low and 37% (76 cases); Tauc gap 13% low and 23% (31 cases, and 1 with no value). Over amorphous materials of all sorts, they were 1% high and 2% for 50 bond lengths, and 1% high and 13% for 53 coordination numbers. No formation energy or thermal conductivity was compared.", "properties": {"density": {"bar": "met", "least_change_taken_as_resolved": "12%"}, "Young's modulus": {"bar": "missed, with an error in a change of 21% (23% among films), against a bar of 11% and 64% for predicting no change", "least_change_taken_as_resolved": "26%"}, "refractive index": {"bar": "missed, with an error in a change of 4.1% among films, against a bar of 3.5% and 19% for predicting no change", "least_change_taken_as_resolved": "7%"}, "dielectric constant κ": {"bar": "missed, with an error in a change of 37% (45% among films), against a bar of 15% and 90% for predicting no change", "least_change_taken_as_resolved": "57%"}, "Tauc gap": {"bar": "missed, with an error in a change of 23%, against a bar of 9% and 39% for predicting no change", "least_change_taken_as_resolved": "26%"}, "mean bond length": {"bar": "missed, with an error in a change of 2.7% among films, against a bar of 2% and 22% for predicting no change", "least_change_taken_as_resolved": "4%"}, "mean coordination number": {"bar": "missed, with an error in a change of 13% (15% among films), against a bar of 10% and 69% for predicting no change", "least_change_taken_as_resolved": "17%"}}}, "atoms_in_the_cell": {"O": 64, "Ti": 28, "Zn": 8}, "density_g_per_cm3": 4.103, "youngs_modulus_gpa": 111.409, "mean_coordination": 5.278, "mean_bond_length_angstrom": 1.948, "formation_energy_ev_per_atom": -3.009, "static_dielectric_constant": 24.503, "refractive_index": 2.296, "tauc_gap_ev": 4.022, "bulk_modulus_gpa": 108.649, "shear_modulus_gpa": 41.911, "electronic_dielectric_constant": 4.973, "hse06_gap_between_levels_at_gamma_ev": 4.126, "failures": [], "structure_from_the_learned_potential": {"cubic_cell_side_angstrom": 10.523, "positions_angstrom": {"O": [[2.483, 2.485, 9.263], [1.192, 1.078, 4.415], [9.045, 9.06, 0.576], [3.006, 2.048, 6.602], [4.259, 1.823, 1.967], [0.324, 5.293, 2.282], [7.17, 9.374, 2.733], [8.75, 5.001, 6.704], [0.926, 8.95, 10.234], [5.547, 4.357, 1.109], [2.7, 7.476, 2.749], [9.307, 10.483, 5.059], [5.119, 3.457, 8.597], [0.578, 6.451, 7.604], [1.876, 9.918, 2.565], [4.092, 10.004, 6.474], [0.282, 6.051, 5.02], [2.981, 5.073, 8.992], [0.525, 0.859, 8.059], [8.481, 4.979, 3.721], [5.192, 1.32, 9.764], [10.031, 0.137, 2.332], [5.935, 4.504, 5.93], [8.45, 7.49, 4.371], [1.802, 1.726, 1.203], [7.152, 1.384, 1.613], [6.154, 0.956, 4.32], [4.084, 6.805, 0.535], [6.057, 6.86, 5.218], [8.136, 4.351, 0.722], [10.054, 2.754, 2.56], [4.727, 8.817, 8.832], [4.85, 8.37, 3.565], [1.388, 9.003, 4.997], [9.725, 1.241, 10.127], [5.874, 1.678, 6.616], [3.344, 7.448, 5.542], [4.679, 6.681, 7.535], [6.887, 9.448, 5.711], [4.204, 5.387, 3.496], [3.691, 0.187, 4.021], [10.498, 8.179, 2.864], [8.762, 6.557, 1.7], [3.192, 4.69, 6.417], [2.923, 4.291, 1.216], [9.616, 8.939, 8.324], [0.2, 3.594, 8.113], [2.329, 3.147, 3.26], [7.164, 0.003, 9.328], [2.087, 8.485, 7.851], [9.267, 6.461, 9.59], [8.251, 0.923, 7.403], [8.018, 2.448, 5.135], [4.391, 2.776, 4.497], [0.46, 3.402, 5.565], [6.41, 6.714, 2.309], [3.16, 10.472, 10.113], [6.543, 8.317, 0.035], [7.577, 2.884, 9.078], [6.313, 3.722, 3.235], [5.002, 9.961, 1.304], [6.637, 5.678, 9.3], [0.283, 3.804, 0.176], [0.994, 6.429, 10.514]], "Ti": [[7.275, 5.049, 2.214], [6.536, 1.663, 8.428], [9.846, 6.526, 3.539], [3.768, 8.406, 7.282], [3.472, 3.605, 7.995], [7.712, 0.595, 5.639], [2.987, 8.803, 3.91], [0.535, 2.438, 9.349], [0.12, 7.526, 9.046], [6.773, 8.317, 4.351], [2.469, 1.156, 2.957], [4.559, 5.946, 5.927], [5.436, 9.932, 10.098], [0.997, 3.59, 1.949], [0.2, 9.247, 1.366], [0.186, 10.072, 4.012], [5.989, 0.493, 2.482], [4.315, 1.052, 5.641], [10.433, 4.888, 6.719], [9.801, 5.476, 0.477], [2.684, 5.686, 0.094], [7.671, 8.163, 1.367], [9.017, 0.014, 8.845], [3.417, 1.56, 0.131], [6.505, 4.154, 9.988], [4.381, 3.71, 2.605], [6.239, 3.033, 4.959], [4.439, 6.893, 2.446]], "Zn": [[1.733, 10.098, 8.868], [7.585, 5.716, 5.462], [5.371, 7.031, 9.499], [9.493, 3.3, 4.292], [2.418, 3.578, 5.101], [0.957, 1.599, 6.344], [9.017, 1.557, 1.411], [1.329, 7.403, 6.061]]}}, "structure_relaxed_by_dft": {"cubic_cell_side_angstrom": 10.533, "positions_angstrom": {"O": [[2.51, 2.556, 9.3], [1.144, 1.076, 4.388], [8.976, 9.215, 0.457], [3.082, 2.067, 6.603], [4.239, 1.849, 1.975], [0.328, 5.314, 2.233], [7.175, 9.38, 2.724], [8.782, 4.971, 6.668], [0.907, 8.957, 10.249], [5.552, 4.356, 1.103], [2.71, 7.5, 2.746], [9.313, 10.483, 5.136], [5.148, 3.45, 8.603], [0.592, 6.445, 7.563], [1.855, 9.938, 2.532], [4.098, 9.996, 6.462], [0.298, 6.059, 4.974], [3.063, 5.127, 9.007], [0.719, 0.943, 8.048], [8.52, 4.988, 3.7], [5.175, 1.342, 9.846], [9.993, 0.15, 2.349], [5.966, 4.504, 5.925], [8.48, 7.501, 4.341], [1.778, 1.741, 1.194], [7.147, 1.384, 1.637], [6.131, 0.955, 4.36], [4.1, 6.813, 0.561], [6.072, 6.842, 5.164], [8.147, 4.352, 0.725], [10.06, 2.775, 2.562], [4.642, 8.792, 8.88], [4.856, 8.407, 3.574], [1.377, 9.009, 4.952], [9.735, 1.202, 10.114], [5.914, 1.648, 6.651], [3.344, 7.462, 5.531], [4.73, 6.719, 7.503], [6.901, 9.436, 5.717], [4.201, 5.399, 3.497], [3.652, 0.217, 4.027], [10.478, 8.196, 2.782], [8.766, 6.582, 1.643], [3.223, 4.715, 6.425], [2.929, 4.283, 1.203], [9.651, 8.938, 8.336], [0.236, 3.632, 8.105], [2.32, 3.145, 3.255], [7.024, 10.467, 9.428], [2.066, 8.48, 7.844], [9.291, 6.466, 9.559], [8.209, 0.787, 7.565], [8.043, 2.403, 5.181], [4.411, 2.803, 4.493], [0.508, 3.412, 5.555], [6.427, 6.729, 2.344], [3.16, 10.508, 10.137], [6.464, 8.304, 0.107], [7.581, 2.832, 9.151], [6.335, 3.746, 3.241], [4.953, 9.984, 1.374], [6.653, 5.676, 9.314], [0.265, 3.786, 0.158], [1.002, 6.421, 10.475]], "Ti": [[7.29, 5.069, 2.208], [6.53, 1.624, 8.486], [9.874, 6.505, 3.497], [3.762, 8.411, 7.278], [3.497, 3.634, 8.013], [7.721, 0.578, 5.782], [2.999, 8.828, 3.903], [0.542, 2.406, 9.288], [0.151, 7.517, 9.012], [6.802, 8.318, 4.341], [2.439, 1.167, 2.944], [4.571, 5.963, 5.905], [5.294, 9.939, 10.161], [0.99, 3.589, 1.916], [0.214, 9.306, 1.365], [0.125, 10.081, 4.025], [5.992, 0.489, 2.521], [4.362, 1.045, 5.64], [10.47, 4.877, 6.695], [9.816, 5.472, 0.434], [2.704, 5.703, 0.105], [7.686, 8.196, 1.342], [8.881, 10.351, 9.135], [3.41, 1.611, 0.142], [6.51, 4.146, 10.004], [4.397, 3.71, 2.617], [6.279, 3.04, 4.958], [4.454, 6.912, 2.462]], "Zn": [[1.744, 10.088, 8.882], [7.619, 5.747, 5.46], [5.375, 7.028, 9.494], [9.511, 3.27, 4.318], [2.477, 3.606, 5.087], [1.056, 1.59, 6.298], [9.017, 1.596, 1.397], [1.314, 7.436, 6.043]]}}, "run_times": ["melt and quench on the learned potential PET-MAD-S 1.6 (with VASP's single points, to correct its pressure), 6 runs (98 to 100 atoms): 6,895 to 12,760 s each on 4 vCPUs (AMD EPYC).", "r²SCAN+rVV10 relaxation in VASP, 6 runs (98 to 100 atoms): 2,086 to 17,630 s each on 16 vCPUs (AMD EPYC, Intel Xeon).", "r²SCAN response to a field in VASP, 4 runs (98 to 100 atoms): 967 to 3,424 s each on 16 vCPUs (AMD EPYC, Intel Xeon).", "r²SCAN+rVV10 force constants in VASP, 4 runs (98 to 100 atoms): 1,879 to 5,749 s each on 16 vCPUs (AMD EPYC, Intel Xeon).", "r²SCAN+rVV10 elastic constants in VASP, with no result: 5,291 s on 16 vCPUs (AMD EPYC).", "HSE06 levels in VASP, 4 runs (98 to 100 atoms): 270 to 951 s each on 16 vCPUs (AMD EPYC).", "r²SCAN optical spectrum in VASP, 4 runs (98 to 100 atoms): 740 to 1,263 s each on 16 vCPUs (AMD EPYC).", "r²SCAN+rVV10 elastic constants in VASP, 4 runs (98 to 100 atoms): 4,262 to 6,607 s each on 16 vCPUs (AMD EPYC)."]}